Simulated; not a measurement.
{"formula": "CaAg4Al6", "space_group": "P-6m2", "property": "relaxed structure and formation energy", "method": {"name": "r²SCAN", "program": "dft", "known_error": "On alloys and other crystals with few anions or none in our tests, it missed measured formation enthalpies by 0.05 eV per atom and volumes by 1.5% on average. Its competing phases and elements may have used any of our builds. Put on one zero, their energies agreed within 0.13 meV per atom in nine of ten, but about one magnetic run in fifty ended in another state."}, "notes": ["A learned potential took the relaxation's first steps, and DFT finished it. No distortion of lower symmetry was looked for, except any that an order of spins or orbitals brings, so the crystal may be unstable against one.", "The hull is built from a list of measured and predicted phases of these elements, in the same method. Most of those were relaxed by a learned potential and then loosely by DFT, which in a few left the potential's cell as it was.", "In our tests the cohesive energies of 22 transition metals missed by 0.4 eV per atom on average, and a compound carries its elements' errors in proportion.", "The states at the Fermi level are averaged over about 0.1 eV.", "A label such as Ag1 counts that element's sites, in the structure's order.", "The formation energy is relative to fcc Ca, fcc Ag and fcc Al.", "Our list of phases has no other structure of this formula, so none was compared."], "structure": {"cell": {"a": 7.438, "c": 4.21}, "sites": [["Ca", "1a", 0, 0, 0], ["Ag", "1c", "1/3", "2/3", 0], ["Ag", "3k", 0.7991, 0.2009, 0.5], ["Al", "3j", 0.536, 0.464, 0], ["Al", "3k", 0.2037, 0.7963, 0.5]], "relaxed_in": "r²SCAN", "before_relaxation": {"source": "a calculated one from the Alexandria database", "space_group": "P-6m2", "cell": {"a": 7.599, "c": 4.147}, "sites": [["Ca", "1a", 0, 0, 0], ["Ag", "1c", "1/3", "2/3", 0], ["Ag", "3k", 0.8013, 0.1987, 0.5], ["Al", "3j", 0.5335, 0.4665, 0], ["Al", "3k", 0.2035, 0.7965, 0.5]]}}, "values": {"formation_energy_eV_per_atom": -0.144, "energy_above_hull_meV_per_atom": 38, "cohesive_energy_eV_per_atom": 3.34, "band_gap_eV": 0.0, "states_at_fermi_level_per_eV_per_atom": 0.32, "unenhanced_sommerfeld_coefficient_mJ_per_K2_per_mol_of_atoms": 0.76, "density_g_per_cm3": 5.22, "volume_Å3_per_atom": 18.34, "magnetic_order": "none", "dimensions_of_bonding": 3, "is_polar": false, "nearest_neighbours_Å": {"Ag–Al": 2.61, "Ca–Ag": 3.34}, "neighbours": {"Ca": "6 Ag at 3.34 Å and 12 Al (6 at 3.36 and 6 at 3.75 Å)", "Ag1": "9 Al (3 at 2.61 and 6 at 2.69 Å)", "Ag2": "6 Al (2 at 2.61 and 4 at 2.70 Å), 2 Ag at 2.96 Å and 2 Ca at 3.34 Å", "Al1": "5 Ag (1 at 2.61 and 4 at 2.70 Å), 6 Al (2 at 2.92 and 4 at 3.11 Å) and 2 Ca at 3.75 Å", "Al2": "4 Ag (2 at 2.61 and 2 at 2.69 Å), 6 Al (2 at 2.89 and 4 at 3.11 Å) and 2 Ca at 3.36 Å"}, "lowest_mixture_of_other_formulas": [{"formula": "CaAg8Al4", "space_group": "I4/mmm", "share_of_atoms": 0.394, "formation_energy_eV_per_atom": -0.183, "structure_is_from": "OQMD"}, {"formula": "CaAg2Al3", "space_group": "P6/mmm", "share_of_atoms": 0.364, "formation_energy_eV_per_atom": -0.302, "structure_is_from": "Alexandria"}, {"formula": "Al", "share_of_atoms": 0.242}], "energy_above_that_mixture_meV_per_atom": 38}, "notes_on_the_results": {"notes": ["No lower state came from starting with parallel spins."]}, "run_times": {"relaxation_and_ground_state": ["The learned potential PET-MAD, first guess at the structure, which DFT may not use (11 atoms): 13 s on 4 vCPUs (AMD EPYC).", "r²SCAN single point, 5 runs (11 atoms): from 9 s (225 k-points, light settings) to 19 s (588 k-points) on 4 vCPUs (AMD EPYC), summing to 77 s.", "r²SCAN relaxation, 2 runs (11 atoms, 5 steps): 9 s (225 k-points) and 12 s (588 k-points) on 16 vCPUs (AMD EPYC).", "r²SCAN single point with band energies (11 atoms, 270 k-points, bands at 120 k-points): 12 s on 16 vCPUs (AMD EPYC).", "Together these used 15 vCPU-minutes."]}}